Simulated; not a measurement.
{"formula": "Cs4Rb2AuO", "space_group": "Cm", "property": "Bader charges", "method": {"name": "r²SCAN, with Bader's analysis of the density", "program": "our DFT code", "known_error": "In our tests on over 100 crystals, our DFT code's and VASP's mean charges of an element differed by 0.01 e in the median, and by about 0.3 e at most, in perchlorates, where our DFT code's match a calculation with all the electrons."}, "notes": ["Sites are numbered by element in the order of the structure's list, and are given only where an element's atoms differ by 0.05 e or more.", "A Bader charge is not an oxidation state: in a salt it's usually smaller, and in an alloy it also counts how the atoms share the space.", "Our own script averages the atoms' charges, and gives any maximum of the density on a bond between two like atoms of a non-metal or metalloid to those atoms.", "Electrons between the atoms, as in an electride, count as an atom's unless the density has a maximum there.", "The values leave out spin–orbit coupling."], "values": {"mean_charges_e": {"Cs": 0.61, "Rb": 0.12, "Au": -1.08, "O": -1.47}, "charges_of_unlike_sites_e": {"Cs1": 0.54, "Cs2": 0.56, "Cs3": 0.64, "Cs4": 0.68, "Rb1": 0.18, "Rb2": 0.06}, "mean_basin_volumes_Å3": {"Cs": 57.5, "Rb": 90.0, "Au": 63.5, "O": 23.6}, "electrons_outside_the_atoms_per_formula_unit": 0.11}, "structure": {"cell": {"a": 17.341, "b": 6.01, "c": 10.266, "beta": 100.39}, "sites": [["Cs", "2a", 0, 0, 0], ["Cs", "2a", 0.0013, 0, 0.432], ["Cs", "2a", 0.2453, 0, 0.2555], ["Cs", "2a", 0.6043, 0, 0.2717], ["Rb", "2a", 0.3621, 0, 0.6632], ["Rb", "2a", 0.686, 0, 0.76], ["Au", "2a", 0.7931, 0, 0.4962], ["O", "2a", 0.0875, 0, 0.2374]], "relaxed_in": "r²SCAN", "starting_structure": "a calculated one from the Alexandria database"}, "ground_state": {"method": "r²SCAN", "program": "our DFT code", "energy_above_hull_meV_per_atom": 56, "magnetic_order": "none"}, "notes_on_the_results": {"notes": ["The density has maxima away from the nuclei, whose 0.11 electrons per formula unit belong to no atom.", "The basins leave out 6% of the cell, where the density is under 0.001 electrons per bohr³ or belongs to no atom.", "The remaining notes are on the crystal's structure and ground state.", "The crystal's relaxation began in space group P1 with 8 atoms in the primitive cell, and ended within 0.03 Å of the higher symmetry of space group Cm."]}, "run_times": {"this_property": ["Our DFT code, r²SCAN single point with Bader charges (8 atoms, 192 k-points): 17 s on 16 vCPUs (AMD EPYC)."]}}